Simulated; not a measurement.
{"material": "amorphous Sn₄₈Zn₃₇Ge₁₅ oxide", "nominal_atomic_percent": {"Ge": 5.7, "O": 61.98, "Sn": 18.25, "Zn": 14.07}, "how_its_cells_were_made": "The learned potential PET-MAD-S 1.6 cooled 6 melts of about 100 atoms (starting temperature 3200 to 3900 K) at 70 to 86 K/ps, with its pressure corrected to DFT's, to 45% of their starting temperature, and then to 300 K in a few ps. VASP, in r²SCAN+rVV10 without spin, then relaxed each glass's atoms and volume at 0 K. Springs kept the hot anions from pairing. So fast a quench leaves more disorder than a real glass has, and the composition may really crystallise or unmix.", "cell": "Number 1 of 6. One cell's values scatter about the glass's.", "atoms_in_the_cell": {"Ge": 6, "O": 62, "Sn": 18, "Zn": 14}, "structure": {"method": "A learned potential's quench, last relaxed in r²SCAN+rVV10 by our DFT code.", "cubic_cell_side_angstrom": 10.686, "positions_angstrom": {"Ge": [[6.76, 10.24, 6.91], [8.17, 4.76, 5.78], [5.3, 5.93, 5.41], [3.12, 6.15, 2.99], [2.38, 8.21, 8.42], [8.7, 4.98, 2.48]], "O": [[3.15, 7.85, 3.52], [5.82, 6.46, 7.04], [0.34, 6.07, 10.55], [3.61, 4.56, 7.53], [0.85, 3.15, 1.65], [1.34, 0.67, 2.81], [9.67, 1.45, 0.79], [3.15, 10.2, 4.5], [3.14, 2.77, 3.54], [9.96, 6.2, 2.2], [8.71, 7.97, 4.17], [9.15, 5.11, 4.36], [9.18, 9.56, 10.22], [3.51, 7.04, 9.32], [0.84, 9.02, 1.3], [3.98, 1.98, 9.07], [9.07, 7.16, 9.3], [10.66, 2.69, 4.52], [8.55, 3.16, 6.46], [9.88, 8.86, 6.83], [6.27, 1.12, 7.52], [5.68, 1.81, 4.2], [3.61, 6.54, 5.72], [5.11, 9.71, 6.54], [1.79, 1.23, 0.08], [3.31, 9.66, 9.04], [8.04, 8.3, 1.3], [1.73, 3.8, 9.63], [8.14, 4.92, 0.69], [5.91, 9.6, 3.19], [7.15, 5.8, 2.83], [2.48, 8.74, 6.69], [7.75, 10.38, 5.47], [8.68, 3.2, 2.62], [4.38, 1.58, 1.13], [1.31, 3.64, 6.48], [0.16, 0.36, 5.74], [6.48, 4.58, 5.26], [0.56, 8.66, 4.11], [6.36, 6.63, 9.87], [6.95, 1.81, 10.1], [8.54, 5.8, 7.11], [3.13, 1.35, 6.63], [0.89, 8.9, 9.28], [9.39, 3.4, 9.28], [0.35, 6.32, 5.83], [6.3, 3.9, 8.72], [7.5, 9.23, 8.12], [1.31, 6.7, 8.1], [4.52, 4.77, 10.41], [9.22, 0.18, 3.29], [9.06, 1.09, 7.75], [0.85, 1.72, 8.25], [4.5, 5.24, 3.69], [5.41, 7.23, 1.71], [1.62, 5.51, 3.69], [7.11, 0.71, 1.77], [5.96, 3.61, 1.48], [2.92, 6.37, 1.29], [5.79, 7.51, 4.69], [5.71, 9.39, 10.52], [3.44, 9.68, 1.4]], "Sn": [[10.27, 1.87, 2.76], [5.23, 2.84, 10.31], [9.6, 9.65, 4.95], [5.04, 5.59, 8.58], [10.54, 6.72, 4.0], [2.56, 2.89, 7.96], [10.41, 2.17, 6.53], [4.04, 8.52, 5.3], [10.45, 7.93, 0.06], [6.17, 5.56, 0.95], [2.0, 9.44, 2.89], [7.68, 2.45, 8.31], [7.38, 8.39, 9.96], [2.51, 1.98, 1.8], [5.36, 10.48, 1.45], [6.95, 7.85, 3.02], [0.29, 2.45, 10.19], [10.08, 7.0, 7.45]], "Zn": [[5.22, 3.41, 3.33], [2.07, 10.09, 10.48], [7.06, 0.58, 3.8], [4.29, 0.32, 8.04], [4.14, 7.92, 0.35], [4.02, 1.34, 4.91], [2.19, 5.51, 10.39], [2.1, 5.64, 6.61], [1.92, 10.53, 6.2], [9.56, 10.05, 8.36], [1.64, 3.69, 4.46], [7.8, 2.45, 1.04], [8.74, 10.33, 1.32], [9.38, 5.22, 9.93]]}}, "density": {"method": "The volume that VASP's r²SCAN+rVV10 gave after the learned potential's quench.", "known_error": "It was 4% from the measured density (root mean square) in 45 oxide glasses and dense films.", "g_per_cm3": 6.1}, "thermal_conductivity": {"method": "Calculated by the harmonic theory of Allen and Feldman, in r²SCAN+rVV10 without spin, by our plane-wave PAW DFT code. That relaxed the cell's atoms again at its volume, to 0.003 eV/Å, and found its force constants by perturbation theory, at 500 eV and Γ. They were interpolated to 4×4×4 wavevectors, with the long-ranged forces of the Born charges. A mode's diffusivity sums its couplings to the others by the heat flux, and we gave that sum's delta function a Gaussian's standard deviation of 1.1 meV, which is four spacings of the lower half of the modes. The modes have Bose–Einstein statistics, and the structure is frozen at every temperature. Anharmonicity, the long free paths of sound waves, any electrons' heat and a film's interfaces are left out.", "known_error": "It usually reads low, and it failed its check on films. For about 55 bulk oxide glasses at room temperature, it gave a median 0.8 of the measured value, and 0.65 to 1.1 for eight in ten. About a quarter of those were measured as diffusivities, which we multiplied by our own heat capacities. For 19 oxide and nitride films the median was 0.8 too, but that range was 0.5 to 1.6, and it predicted the changes between one laboratory's films no better than assuming none. In–Zn and In–Ga–Zn oxides read 0.45 to 0.75, and no oxide of Hf or Zr could be checked. Other temperatures are nearly unchecked, and the cold values can be much lower still, as Si₃N₄'s was at 100 K.", "at_300_k_w_per_m_k": 0.821, "along_x_y_and_z_at_300_k_w_per_m_k": [0.812, 0.773, 0.878], "by_temperature_w_per_m_k": {"100 K": 0.449, "150 K": 0.599, "200 K": 0.701, "250 K": 0.772, "300 K": 0.821, "400 K": 0.881, "500 K": 0.914, "600 K": 0.934}}, "dielectric_response": {"method": "Perturbation theory in r²SCAN+rVV10 by our DFT code, on a shifted 2×2×2 mesh, with the ions' part from the harmonic modes at Γ. One soft mode can dominate that part in a cell.", "known_error": "These weren't themselves checked against measurements. In 356 oxide cells both constants were a median 2% above those of a method in VASP, whose static constant erred by about 25% against measured oxides. That one was 1.6 to 1.8 times too high for five of nine films with much La or Zr, and only 0.4 to 0.6 of the four highest measured constants, those of Nb₂O₅, SrTa₂O₆, LaLuO₃ and a bismuth borate.", "electronic_dielectric_constant": 4.13, "static_dielectric_constant": 12.8, "mean_born_charges_e": {"Ge": 3.62, "O": -2.03, "Sn": 4.04, "Zn": 2.22}}, "run_times": ["r²SCAN+rVV10 relaxation, perturbation theory with a field and Allen–Feldman sums in our DFT code (100 atoms): 663 s on 16 vCPUs (AMD EPYC)."]}